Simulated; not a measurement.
{"formula": "KMo3O9", "space_group": "C2/m", "property": "relaxed structure and ground state", "method": {"name": "PBE+D3", "program": "dft", "in_general": "The crystal is relaxed with density functional theory in a plane-wave PAW code, using PBE+D3, with spin. That is PBE, a GGA functional, with the D3(BJ) correction for dispersion forces. DFT starts from a learned potential's guess (PET-MAD or PET-OMat) where that lies near the starting structure, and from the starting structure too where the guess goes far. A few collinear magnetic orders are tried wherever a moment survives, and the relaxation keeps the starting symmetry unless such an order lowers it. All this is at 0 K, for perfectly ordered crystals, without zero-point energy, spin–orbit coupling or a Hubbard U."}, "values": {"volume_Å3_per_atom": 13.87, "density_g_per_cm3": 4.34, "formation_energy_eV_per_atom": -2.005, "band_gap_eV": 0.67, "least_direct_gap_eV": 0.7, "magnetic_order": "none"}, "structure": {"cell": {"a": 14.673, "b": 7.678, "c": 6.412, "beta": 92.81}, "sites": [["K", "4i", 0.1894, 0, 0.8353], ["Mo", "4i", 0.3762, 0, 0.3616], ["Mo", "8j", 0.0602, 0.2404, 0.2668], ["O", "4g", 0, 0.241, 0], ["O", "4i", 0.0387, 0, 0.2958], ["O", "4i", 0.2749, 0, 0.483], ["O", "4i", 0.3475, 0, 0.1002], ["O", "4i", 0.4607, 0, 0.6953], ["O", "8j", 0.0833, 0.2624, 0.5874], ["O", "8j", 0.1702, 0.2373, 0.1991]], "relaxed_in": "PBE+D3", "starting_structure": "a measured one from the Crystallography Open Database", "before_relaxation": {"space_group": "C2/m", "cell": {"a": 14.299, "b": 7.737, "c": 6.394, "beta": 92.62}, "sites": [["K", "4i", 0.183, 0, 0.8351], ["Mo", "4i", 0.377, 0, 0.3594], ["Mo", "8j", 0.0601, 0.2396, 0.269], ["O", "4g", 0, 0.2415, 0], ["O", "4i", 0.0401, 0, 0.2951], ["O", "4i", 0.2739, 0, 0.4824], ["O", "4i", 0.3473, 0, 0.0967], ["O", "4i", 0.4615, 0, 0.6897], ["O", "8j", 0.0835, 0.2622, 0.5911], ["O", "8j", 0.1726, 0.2412, 0.2037]]}}, "measured": ["Measured at an unlisted temperature: a = 14.299 Å, b = 7.737 Å, c = 6.394 Å and β = 92.62° (Zeitschrift für Naturforschung B 32, 365, 1977; COD 7221173). The relaxed volume is 2.1% larger. In the measured cell, the relaxed fractional coordinates put every atom within 0.10 Å of its measured place."], "notes_on_the_results": {"notes": ["Relaxed KMo₃O₉: space group C2/m, 26 atoms in the primitive cell, 13.87 Å³ per atom, 4.34 g/cm³", "Neighbours: K has 9 O (8 at 2.64 to 2.98 and 1 at 3.41 Å) [2 more O at 3.54 Å]. Mo1 has 6 O (2 at 1.71, 2 at 1.94 and 2 at 2.42 to 2.44 Å, the nearest two 106° apart) [MoO₆ octahedron, uneven bonds, angles 71 to 106°]. Mo2 has 6 O (5 at 1.69 to 2.07 and 1 at 2.35 Å) [MoO₆ octahedron, uneven bonds, angles 73 to 101°]. O1 has 2 Mo at 1.89 Å (180° apart). O2 has 2 Mo at 1.88 Å (157° apart) and 1 K at 3.41 Å. O3 and O4 have 1 Mo at 1.71 Å and 1 K at 2.64 to 2.81 Å. O5 has 4 Mo (2 at 2.03, 1 at 2.42 and 1 at 2.44 Å, the nearest two 157° apart). O6 has 3 Mo (1 at 1.94, 1 at 2.07 and 1 at 2.35 Å, the nearest two 106° apart) and 1 K at 2.96 Å. O7 has 1 Mo at 1.69 Å and 2 K at 2.90 and 2.98 Å. The shortest Mo–Mo distance is 3.21 Å and K–Mo 3.90 Å.", "Formation energy: −2.005 eV per atom, from bcc K (space group Im-3m), bcc Mo (space group Im-3m) and O₂ molecules.", "Magnetism: no moments. No lower state came from starting with parallel or opposed spins.", "Band gap (PBE+D3): 0.67 eV, indirect, from the zone-boundary point k = (0.5, 0.5, 0) to a point near k = (0.25, 0.5, −0.3). The least direct gap is 0.70 eV, at the zone-boundary point k = (0.5, 0.5, 0). Here k is in the reciprocal axes of the conventional cell."]}, "run_times": {"this_calculation": ["The learned potential PET-MAD, first guess at the structure, which DFT may not use (26 atoms): 11 s on 4 vCPUs (Intel Xeon).", "PBE+D3 single point, 3 runs (26 atoms): from 14 s (16 k-points, light settings) to 31 s (16 k-points, spin-polarised, light settings) on 4 vCPUs (AMD EPYC), summing to 60 s.", "PBE+D3 single point (26 atoms, 120 k-points): 7 s on 16 vCPUs (AMD EPYC).", "PBE+D3 relaxation (26 atoms, 30 k-points, 9 steps): 22 s on 16 vCPUs (Intel Xeon).", "PBE+D3 single point with band energies, 2 runs (26 atoms, 72 k-points): 8 s (bands at 53 k-points) and 51 s (bands at 118 k-points) on 16 vCPUs.", "s-dftd3, D3 dispersion energies at several volumes (26 atoms): 1 s on 4 vCPUs (AMD EPYC).", "Together these used 28 vCPU-minutes."]}}